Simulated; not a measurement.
{"formula": "Ca7V3N9", "space_group": "P2_1/m", "property": "effective masses", "method": {"name": "r²SCAN without spin–orbit coupling or phonons, as the bare bands' conductivity masses, averaged over each edge's carriers at 300 K", "program": "The DFT code and BoltzTraP2 26.3.1"}, "notes": ["A carrier's mass is the harmonic mean over directions.", "The distance to the next band is the least at one k-point, among the states within 0.1 eV of the edge.", "Coordinates of k are in the reciprocal axes of the conventional cell."], "caution": "Some of these results are doubtful; see the notes after them.", "structure": {"cell": {"a": 6.035, "b": 9.939, "c": 8.953, "beta": 91.46}, "sites": [["Ca", "2e", 0.0897, 0.25, 0.2059], ["Ca", "4f", 0.0693, 0.5836, 0.1698], ["Ca", "4f", 0.2476, 0.0807, 0.5116], ["Ca", "4f", 0.4221, 0.5678, 0.8378], ["V", "2e", 0.3271, 0.25, 0.9358], ["V", "2e", 0.546, 0.25, 0.72], ["V", "2e", 0.7192, 0.25, 0.4297], ["N", "2e", 0.2237, 0.25, 0.7307], ["N", "2e", 0.4595, 0.25, 0.3367], ["N", "2e", 0.6463, 0.25, 0.9307], ["N", "4f", 0.1249, 0.6076, 0.6529], ["N", "4f", 0.2321, 0.0955, 0.0214], ["N", "4f", 0.3649, 0.6048, 0.3752]], "relaxed_in": "r²SCAN", "starting_structure": "a calculated one from the Materials Project"}, "values": {"electron_mass_mₑ": 1.0, "electron_masses_by_direction_mₑ": {"along b": 0.71, "at 7° from [10−1]": 1.1, "at 27° from the normal to the bc plane": 1.4}, "electron_density_of_states_mass_mₑ": 1.5, "effective_density_of_conduction_states_at_300_K_per_cm3": 4.4e+19, "conduction_bottom_at": "near k = (0.13, 0, 0.15)", "distance_to_the_next_conduction_band_eV": 0.27, "hole_mass_mₑ": 3.1, "hole_masses_by_direction_mₑ": {"at 3° from the normal to the bc plane": 1.2, "at 3° from c": 12, "along b": 12}, "hole_density_of_states_mass_mₑ": 5.3, "effective_density_of_valence_states_at_300_K_per_cm3": 3.1e+20, "valence_top_at": "near k = (0.02, 0.04, 0.29)", "distance_to_the_next_valence_band_eV": 0.0}, "ground_state": {"method": "r²SCAN", "program": "dft", "energy_above_hull_meV_per_atom": 28, "magnetic_order": "none"}, "notes_on_the_results": {"notes": ["HSE06 puts the conduction bottom at Γ, so the electrons' masses may differ from these.", "HSE06 puts the valence top at Γ, so the holes' masses may differ from these.", "The gap of these bands, 0.40 eV, is well under HSE06's with spin–orbit coupling, 1.23, so their edges may be other states than the real ones, or have other shapes.", "The remaining notes are on the crystal's structure and ground state.", "In r²SCAN, a gap as narrow as this crystal's is often half the real one, or less."], "on_the_method": {"known_error": "We have no test on bands as narrow as its holes', whose masses depend strongly on the functional, and whose real carriers often hop as small polarons."}}, "run_times": {"this_property": ["r²SCAN single point with band energies, 6 runs (38 atoms, 54 k-points): from 14 s (bands at 1 k-point) to 79 s (bands at 320 k-points) on 16 vCPUs (AMD EPYC), summing to 5.0 min.", "BoltzTraP2, band interpolation and Boltzmann transport (38 atoms, 6 bands, 508 irreducible k-points): 4 s on 4 vCPUs (AMD EPYC).", "Together these used 81 vCPU-minutes."]}}